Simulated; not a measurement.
{"formula": "Zr3VSe8", "space_group": "C2/m", "property": "relaxed structure and formation energy", "method": {"name": "r²SCAN+rVV10", "program": "dft", "known_error": "On layered crystals in our tests, it missed measured formation enthalpies by 0.08 eV per atom and volumes by 1.9% on average. Its competing phases and elements may have used any of our builds. Put on one zero, their energies agreed within 0.13 meV per atom in nine of ten, but about one magnetic run in fifty ended in another state."}, "notes": ["A learned potential took the relaxation's first steps, and DFT finished it. No distortion of lower symmetry was looked for, except any that an order of spins or orbitals brings, so the crystal may be unstable against one.", "The hull is built from a list of measured and predicted phases of these elements, in the same method. Most of those were relaxed by a learned potential and then loosely by DFT, which in a few left the potential's cell as it was.", "In our tests the cohesive energies of 22 transition metals missed by 0.4 eV per atom on average, and a compound carries its elements' errors in proportion.", "A label such as Zr1 counts that element's sites, in the structure's order.", "The formation energy is relative to ω-Zr (lower in r²SCAN+rVV10 than its usual form), bcc V and trigonal Se.", "Our list of phases has no other structure of this formula, so none was compared.", "Without a U, r²SCAN+rVV10 can turn an insulating sulfide or selenide with moments into a metal, as r²SCAN did GaV₄S₈ in our tests, though most such metals had no gap in HSE06 either.", "r²SCAN+rVV10 can give a metal moments that are too large, or that the real one lacks, and can choose the wrong order."], "caution": "Some of these results are doubtful; see the notes after them.", "structure": {"cell": {"a": 12.817, "b": 7.42, "c": 7.647, "beta": 124.1}, "sites": [["Zr", "2a", 0, 0, 0], ["Zr", "4e", 0.25, 0.25, 0], ["V", "2b", 0, 0.5, 0], ["Se", "4i", 0.2517, 0, 0.2539], ["Se", "4i", 0.2587, 0, 0.7551], ["Se", "8j", -0.002, 0.2606, 0.7558]], "relaxed_in": "r²SCAN+rVV10", "before_relaxation": {"source": "a calculated one from the Alexandria database", "space_group": "C2/m", "cell": {"a": 12.83, "b": 7.407, "c": 8.213, "beta": 121.88}, "sites": [["Zr", "2a", 0, 0, 0], ["Zr", "4e", 0.25, 0.25, 0], ["V", "2b", 0, 0.5, 0], ["Se", "4i", 0.2464, 0, 0.2358], ["Se", "4i", 0.2648, 0, 0.7741], ["Se", "8j", 0.0029, 0.2619, 0.7742]]}}, "values": {"formation_energy_eV_per_atom": -1.333, "energy_above_hull_meV_per_atom": 67, "cohesive_energy_eV_per_atom": 5.04, "band_gap_eV": 0.0, "states_at_fermi_level_per_eV_per_atom": 0.2, "unenhanced_sommerfeld_coefficient_mJ_per_K2_per_mol_of_atoms": 0.48, "density_g_per_cm3": 5.27, "volume_Å3_per_atom": 25.09, "magnetic_order": "antiferromagnetic", "kind_of_order_is_decided_in_this_method": false, "net_moment_μB_per_formula_unit": 0.0, "dimensions_of_bonding": 2, "is_polar": false, "nearest_neighbours_Å": {"V–Se": 2.57, "Zr–Se": 2.68}, "neighbours": {"Zr1": "6 Se at 2.68 Å [ZrSe₆ octahedron]", "Zr2": "6 Se at 2.68 Å [ZrSe₆ octahedron]", "V": "6 Se at 2.57 Å [VSe₆ octahedron]", "Se1": "3 Zr at 2.68 Å", "Se2": "1 V at 2.57 Å and 2 Zr at 2.68 Å", "Se3": "1 V at 2.57 Å and 2 Zr at 2.68 Å"}, "shortest_distances_of_other_pairs_Å": {"Zr–Zr": 3.7, "Zr–V": 3.7}, "lowest_mixture_of_other_formulas": [{"formula": "ZrSe2", "space_group": "P-3m1", "share_of_atoms": 0.65, "formation_energy_eV_per_atom": -1.57, "structure_is_from": "the Materials Project"}, {"formula": "V5Se8", "space_group": "C2/m", "share_of_atoms": 0.217, "formation_energy_eV_per_atom": -0.987, "structure_is_from": "the Materials Project"}, {"formula": "ZrSe3", "space_group": "P2_1/m", "share_of_atoms": 0.133, "formation_energy_eV_per_atom": -1.243, "structure_is_from": "the Materials Project"}], "energy_above_that_mixture_meV_per_atom": 67}, "notes_on_the_results": {"notes": ["The states at the Fermi level are averaged over about 0.1 eV. Its bands overlap so little that this average may be what gives it most of them, so they and the Sommerfeld coefficient are only rough.", "The crystal's structure is within 0.1 Å of space group R-3m.", "Through its 6 Se, each Zr shares edges with 4 Zr and 2 V. Through its 6 Se, V shares edges with 6 Zr.", "The strongest bonds, judged by their lengths, form layers, and the shortest contact between those is Se–Se at 3.78 Å.", "The magnetic order is undecided, since the lowest states are too close to rank with confidence.", "It has no gap, as the valence and conduction bands overlap, by at least 0.10 eV."]}, "run_times": {"relaxation_and_ground_state": ["The learned potential PET-OMat, first guess at the structure, which DFT may not use (12 atoms): 8 s on 4 vCPUs (AMD EPYC).", "r²SCAN+rVV10 single point (12 atoms, 36 k-points, spin-polarised): 38 s on 4 vCPUs (Intel Xeon).", "r²SCAN+rVV10 single point, 16 runs (light settings): from 10 s (12 atoms, 128 k-points, spin-polarised) to 3.7 min (48 atoms, 32 k-points, spin-polarised) on 16 vCPUs, summing to 14 min.", "r²SCAN+rVV10 relaxation, 6 runs (spin-polarised): from 36 s (12 atoms, 5×5×5 k-mesh, 2 steps) to 3.0 min (24 atoms, 192 k-points, 4 steps) on 16 vCPUs, summing to 8.4 min.", "r²SCAN+rVV10 single point with band energies, 3 runs (24 atoms, 192 k-points, spin-polarised): from 65 s (bands at 17 k-points) to 4.2 min (bands at 140 k-points) on 16 vCPUs, summing to 8.3 min.", "Together these used 8.1 vCPU-hours."]}}